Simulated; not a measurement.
{"formula": "GeSi", "space_group": "Pmma", "property": "Bader charges", "method": {"name": "r²SCAN, with Bader's analysis of the density", "program": "our DFT code", "known_error": "In our tests on over 100 crystals, our DFT code's and VASP's mean charges of an element differed by 0.01 e in the median, and by about 0.3 e at most, in perchlorates, where our DFT code's match a calculation with all the electrons."}, "notes": ["A Bader charge is not an oxidation state: in a salt it's usually smaller, and in an alloy it also counts how the atoms share the space.", "Our own script averages the atoms' charges, and gives any maximum of the density on a bond between two like atoms of a non-metal or metalloid to those atoms."], "values": {"mean_charges_e": {"Ge": -0.18, "Si": 0.18}, "mean_basin_volumes_Å3": {"Ge": 22.7, "Si": 20.0}}, "structure": {"cell": {"a": 3.922, "b": 3.927, "c": 5.549}, "sites": [["Ge", "2e", 0.25, 0, 0.1306], ["Si", "2f", 0.25, 0.5, 0.38]], "relaxed_in": "r²SCAN", "starting_structure": "a calculated one from the Alexandria database"}, "ground_state": {"method": "r²SCAN", "program": "our DFT code", "energy_above_hull_meV_per_atom": 10, "magnetic_order": "none"}, "notes_on_the_results": {"notes": ["The remaining notes are on the crystal's structure and ground state.", "At its size, the gap in r²SCAN is typically 20 to 40% too narrow, by our tests, and can be under half the real one."]}, "run_times": {"this_property": ["Our DFT code, r²SCAN single point with Bader charges (4 atoms, 420 k-points): 5 s on 4 vCPUs (AMD EPYC)."]}}